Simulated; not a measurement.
{"formula": "TiAuIn", "space_group": "F-43m", "property": "electronic permittivity and Born charges", "method": {"name": "HSE06 perturbation theory, with the ions held, on the structure from r²SCAN", "program": "dft", "known_error": "In our tests of HSE06 on 19 crystals without moments, the electronic permittivity was typically 2% from the measured one, and at worst 35% too low."}, "notes": ["The indices and the reflectance, at normal incidence, hold well below the gap and above the vibrations, and the polarisability is by Clausius and Mossotti's relation.", "The structure's stability wasn't tested in HSE06.", "The values leave out spin–orbit coupling.", "The remaining notes are on the crystal's structure and ground state.", "In an intermetallic compound, boride, carbide or silicide of a transition metal, the gap in r²SCAN can be too wide as well as too narrow."], "caution": "Some of these results are doubtful; see the notes after them.", "values": {"electronic_permittivity": 22.6, "refractive_index": 4.76, "principal_refractive_indices": [4.757, 4.757, 4.757], "birefringence": 0.0, "reflectance_below_the_gap": 0.426, "electronic_polarisability_Å3_per_formula_unit": 13.0, "electronic_permittivity_tensor": [[22.6, 0, 0], [0, 22.6, 0], [0, 0, 22.6]], "born_charges_e": [{"site": "Ti", "mean": 2.8}, {"site": "Au", "mean": -3.62}, {"site": "In", "mean": 0.82}]}, "structure": {"cell": {"a": 6.29}, "sites": [["Ti", "4a", 0, 0, 0], ["Au", "4c", 0.25, 0.25, 0.25], ["In", "4b", 0.5, 0.5, 0.5]], "relaxed_in": "r²SCAN", "starting_structure": "a calculated one from the Alexandria database"}, "ground_state": {"method": "r²SCAN", "program": "dft", "energy_above_hull_meV_per_atom": 4, "magnetic_order": "none"}, "notes_on_the_results": {"notes": ["Where the gap without exact exchange is narrow or closed, as it is here, HSE06's electronic permittivity can be far off.", "The remaining notes are on the crystal's structure and ground state.", "Learned potentials relaxed some other structures of this formula and put them higher, and DFT didn't calculate them, so one may still be lower."]}, "run_times": {"this_property": ["HSE06 single point (3 atoms, 5×5×5 k-mesh): 6 s on 16 vCPUs (AMD EPYC).", "HSE06 DFPT permittivity and Born charges with their ground state (3 atoms, 5×5×5 k-mesh, 6×6×6 k-mesh for the field's response in a reduced basis, 10×10×10 k-mesh for the sum of the electric susceptibility, 3×3×3 k-mesh for the exact exchange in that response): 95 s on 16 vCPUs (AMD EPYC).", "Together these used 27 vCPU-minutes."]}}